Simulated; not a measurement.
{"formula": "C14H8CuF4N4O4", "space_group": "P-1", "property": "effective masses", "method": {"name": "r²SCAN+rVV10 without spin–orbit coupling or phonons, as the bare bands' conductivity masses, averaged over each edge's carriers at 300 K", "program": "The DFT code and BoltzTraP2 26.3.1", "known_error": "We have no test on magnets or on bands as narrow as its electrons' and holes', whose masses depend strongly on the functional, and whose real carriers often hop as small polarons."}, "notes": ["A carrier's mass is the harmonic mean over directions.", "The distance to the next band is the least at one k-point, among the states within 0.1 eV of the edge.", "A density-of-states mass is that of one band with both spins which would hold as many carriers.", "The moments are held in their order, which a real crystal may have lost at 300 K. Another order, even of nearly the same energy, can halve or double a heavy mass.", "Values are capped at 50 mₑ. A heavier mass is only rough, and the interpolation's noise can make it far too light.", "Coordinates of k are in the reciprocal axes of the conventional cell.", "The remaining notes are on the crystal's structure and ground state.", "r²SCAN binds monovalent Cu in oxides too weakly against divalent Cu and the metal, by about 0.1 eV for each Cu atom in our test against measurement. So it makes Cu₂O unstable against CuO and Cu, though the real one is stable.", "Without a U, the gap in r²SCAN+rVV10 of a compound with moments on an open d shell can be several times too narrow.", "r²SCAN+rVV10 can choose the wrong magnetic order, or give one to a crystal that really has none."], "caution": "Some of these results are doubtful; see the notes after them.", "values": {"electron_mass_mₑ": 17, "electron_masses_by_direction_mₑ": {"at 2° from [110]": 6.6, "at 14° from c": "over 50", "at 17° from [1−10]": "over 50"}, "electron_density_of_states_mass_mₑ": 8.9, "effective_density_of_conduction_states_at_300_K_per_cm3": 6.6e+20, "conduction_bottom_at": "zone-boundary point k = (0.5, 0, 0)", "distance_to_the_next_conduction_band_of_its_spin_eV": 1.17, "distance_to_the_conduction_bottom_of_the_other_spin_eV": 1.23, "hole_mass_mₑ": 10, "hole_masses_by_direction_mₑ": {"at 2° from [110]": 3.8, "at 11° from the normal to the ab plane": 46, "at 11° from [1−10]": "over 50"}, "hole_density_of_states_mass_mₑ": 9.0, "effective_density_of_valence_states_at_300_K_per_cm3": 6.8e+20, "valence_top_at": "zone-boundary point k = (0, 0, 0.5)", "distance_to_the_next_valence_band_of_its_spin_eV": 0.27, "distance_to_the_valence_top_of_the_other_spin_eV": 0.34}, "structure": {"cell": {"a": 7.016, "b": 7.125, "c": 7.538, "alpha": 85.08, "beta": 77.52, "gamma": 78.66}, "sites": [["Cu", "1a", 0, 0, 0], ["C", "2i", -0.0031, 0.2036, 0.6477], ["C", "2i", 0.1757, 0.2901, 0.0348], ["C", "2i", 0.2766, 0.8285, 0.434], ["C", "2i", 0.2784, 0.9043, 0.2614], ["C", "2i", 0.3399, 0.4022, 0.0157], ["C", "2i", 0.4256, 0.4798, 0.8494], ["C", "2i", 0.4175, 0.4248, 0.1655], ["O", "2i", 0.0201, 0.3347, 0.1482], ["O", "2i", 0.216, 0.1488, 0.9318], ["N", "2i", 0.1021, 0.7611, 0.4883], ["N", "2i", 0.106, 0.8839, 0.2115], ["H", "2i", 0.0511, 0.7051, 0.6159], ["H", "2i", 0.1396, 0.2404, 0.6425], ["H", "2i", 0.3837, 0.8134, 0.5195], ["H", "2i", 0.3923, 0.9667, 0.1703], ["F", "2i", 0.3584, 0.4636, 0.6997], ["F", "2i", 0.3422, 0.3502, 0.3295]], "relaxed_in": "r²SCAN+rVV10", "starting_structure": "a measured one from the Crystallography Open Database"}, "ground_state": {"method": "r²SCAN+rVV10", "program": "dft", "energy_above_hull_meV_per_atom": 275, "magnetic_order": "ferromagnetic", "kind_of_order_is_decided_in_this_method": false}, "notes_on_the_results": {"notes": ["Electrons, whose edge lies at the zone-boundary point k = (0.5, 0, 0): 6.57 mₑ at 2° from [110], 73 at 14° from c and 160 at 17° from [1−10], with a harmonic mean of 17.4. Their density-of-states mass, that of one band with both spins which would hold as many carriers as all their valleys do, is 8.88 mₑ. At the edge's own wavevector, the next band of its spin lies 1.58 eV higher. Among the states within 0.1 eV of the edge, that vertical distance falls to about 1.17 eV. The other spin's edge lies about 1.23 eV higher.", "Holes, whose edge lies at the zone-boundary point k = (0, 0, 0.5): 3.75 mₑ at 2° from [110], 46.3 at 11° from the normal to the ab plane and 290 at 11° from [1−10], with a harmonic mean of 10.3. Their density-of-states mass, that of one band with both spins which would hold as many carriers as all their valleys do, is 9.01 mₑ. At the edge's own wavevector, the next band of its spin lies 0.51 eV lower. Among the states within 0.1 eV of the edge, that vertical distance falls to about 0.27 eV. The other spin's edge lies about 0.34 eV lower.", "HSE06 puts the valence top at zone-boundary point k = (0.5, 0.5, 0), so the holes' masses may differ from these.", "The gap of these bands, 1.85 eV, is well under HSE06's, 3.73, but HSE06 can overstate the gaps of such compounds, so either may be the nearer.", "The remaining notes are on the crystal's structure and ground state.", "Its volume ends 7% smaller than in the measured structure from which it began. The calculation leaves out thermal and zero-point expansion.", "The magnetic order is undecided, since the lowest states are too close to rank with confidence. The spins lie 7.0 Å or more apart and hardly couple, so they would be paramagnetic at all but the lowest temperatures."]}, "run_times": {"this_property": ["r²SCAN+rVV10 single point with band energies, 4 runs (35 atoms, 120 k-points, spin-polarised): from 41 s (bands at 85 k-points) to 62 s (bands at 320 k-points) on 16 vCPUs (AMD EPYC), summing to 3.7 min.", "BoltzTraP2, band interpolation and Boltzmann transport (35 atoms, 4 bands, 357 irreducible k-points): 2 s on 4 vCPUs (Intel Xeon).", "Together these used 60 vCPU-minutes."]}}